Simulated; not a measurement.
{"formula": "Cu3Sn", "space_group": "Cmcm", "property": "relaxed structure and ground state", "method": {"name": "PBEsol", "program": "dft", "in_general": "The crystal is relaxed with density functional theory in a plane-wave PAW code, using PBEsol, a GGA functional, with spin. DFT starts from a learned potential's guess (PET-MAD or PET-OMat) where that lies near the starting structure, and from the starting structure too where the guess goes far. A few collinear magnetic orders are tried wherever a moment survives, and the relaxation keeps the starting symmetry unless such an order lowers it. All this is at 0 K, for perfectly ordered crystals, without zero-point energy, spin–orbit coupling, a Hubbard U or long-range dispersion forces."}, "values": {"volume_Å3_per_atom": 13.82, "density_g_per_cm3": 9.29, "formation_energy_eV_per_atom": -0.012, "band_gap_eV": 0.0, "magnetic_order": "none"}, "structure": {"cell": {"a": 5.447, "b": 47.765, "c": 4.25}, "sites": [["Cu", "4c", 0, 0.0301, 0.25], ["Cu", "4c", 0, 0.1292, 0.25], ["Cu", "4c", 0, 0.2295, 0.25], ["Cu", "4c", 0, 0.3298, 0.25], ["Cu", "4c", 0, 0.4305, 0.25], ["Cu", "8g", 0.2377, 0.9844, 0.25], ["Cu", "8g", 0.2439, 0.5843, 0.25], ["Cu", "8g", 0.2461, 0.6845, 0.25], ["Cu", "8g", 0.2466, 0.7846, 0.25], ["Cu", "8g", 0.2486, 0.8846, 0.25], ["Sn", "4c", 0, 0.534, 0.25], ["Sn", "4c", 0, 0.6346, 0.25], ["Sn", "4c", 0, 0.7346, 0.25], ["Sn", "4c", 0, 0.8346, 0.25], ["Sn", "4c", 0, 0.9338, 0.25]], "relaxed_in": "PBEsol", "starting_structure": "a measured one from the Crystallography Open Database", "before_relaxation": {"space_group": "Cmcm", "cell": {"a": 5.52, "b": 47.79, "c": 4.333}, "sites": [["Cu", "4c", 0, 0.0309, 0.25], ["Cu", "4c", 0, 0.1304, 0.25], ["Cu", "4c", 0, 0.2308, 0.25], ["Cu", "4c", 0, 0.3308, 0.25], ["Cu", "4c", 0, 0.4314, 0.25], ["Cu", "8g", 0.2385, 0.984, 0.25], ["Cu", "8g", 0.2466, 0.5841, 0.25], ["Cu", "8g", 0.2474, 0.6843, 0.25], ["Cu", "8g", 0.248, 0.784, 0.25], ["Cu", "8g", 0.2489, 0.8838, 0.25], ["Sn", "4c", 0, 0.5338, 0.25], ["Sn", "4c", 0, 0.6338, 0.25], ["Sn", "4c", 0, 0.7339, 0.25], ["Sn", "4c", 0, 0.8337, 0.25], ["Sn", "4c", 0, 0.9332, 0.25]]}}, "measured": ["Measured at 293 K: a = 5.520 Å, b = 47.790 Å and c = 4.333 Å (Müller and Lidin, Acta Crystallographica B, 2014; COD 2310774). The relaxed volume is 3.3% smaller. In the measured cell, the relaxed fractional coordinates put every atom within 0.07 Å of its measured place."], "notes_on_the_results": {"notes": ["Relaxed Cu₃Sn: space group Cmcm, 40 atoms in the primitive cell, 13.82 Å³ per atom, 9.29 g/cm³", "Neighbours: Cu1, Cu3, Cu4 and Cu5 have 8 Cu (6 at 2.54 to 2.60 and 2 at 2.94 to 2.97 Å) and 4 Sn at 2.72 to 2.74 Å [anticuboctahedron]. Cu2 has 8 Cu (2 at 2.56, 4 at 2.60 and 2 at 2.98 Å) and 4 Sn at 2.74 Å [anticuboctahedron]. Cu6, Cu7, Cu8, Cu9 and Cu10 have 8 Cu at 2.54 to 2.98 Å and 4 Sn at 2.69 to 2.77 Å [anticuboctahedron]. Sn1, Sn2, Sn3, Sn4 and Sn5 have 12 Cu at 2.69 to 2.77 Å [anticuboctahedron]. The shortest Sn–Sn distance is 3.76 Å.", "Formation energy: −0.012 eV per atom, from fcc Cu (space group Fm-3m) and white Sn (space group I4_1/amd; PBEsol puts this form 26 meV per atom lower than grey Sn).", "Magnetism: no moments. No lower state came from starting with parallel spins.", "Band gap (PBEsol): none, so it is a metal. The density of states at the Fermi level, averaged over about 0.1 eV, is 0.26 per eV per atom."]}, "run_times": {"this_calculation": ["The learned potential PET-MAD, first guess at the structure, which DFT may not use (40 atoms): 15 s on 4 vCPUs (Intel Xeon).", "PBEsol single point (40 atoms, 30 k-points, spin-polarised): 90 s on 4 vCPUs (AMD EPYC).", "PBEsol single point, 4 runs (40 atoms): from 28 s (70 k-points, light settings) to 62 s (196 k-points) on 16 vCPUs, summing to 3.1 min.", "PBEsol relaxation, 2 runs (40 atoms): 44 s (70 k-points, 5 steps) and 88 s (196 k-points, 4 steps) on 16 vCPUs.", "PBEsol single point with band energies (40 atoms, 84 k-points, bands at 97 k-points): 85 s on 16 vCPUs (Intel Xeon).", "Together these used 1.9 vCPU-hours."]}}